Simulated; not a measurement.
{"formula": "Ba3Sr3Sb2N2", "space_group": "P6_3/mmc", "property": "point defect", "of": {"defect": "interstitial H"}, "method": {"name": "r²SCAN+rVV10 supercell at one k-point, searched from several starting structures in PBEsol, relaxed in VASP, given its energies by single points in our DFT code, corrected for its size, and set against HSE06's band edges", "program": "VASP 6.6.1 for the supercells' structures, with our DFT code for their energies, our DFT code for the band edges and the permittivity, and pydefect 0.10.1 for the correction", "known_error": "Hydrogen's levels were 0.07 eV from measured ones on average in eight semiconductors; formation energies were 0.5 eV off for Schottky and Frenkel pairs, nearly all in halides, and a like calculation of neutral oxygen vacancies was 0.8 eV off. All those tests but the oxygen vacancies' had VASP's energies for the supercells, and not our DFT code's. The cells weren't relaxed again in our DFT code, which would usually change the energies only slightly."}, "notes": ["Charges from +1 to −1 were calculated, in a supercell of 60 atoms whose images lie 12.6 Å apart. There, at one mean-value k-point, away from Γ, VASP relaxed eleven defect structures with PBEsol, and then, with r²SCAN+rVV10, the best at each charge that the defect held. A relaxation stops, often at its first step in the second functional, once it is predicted to gain under 4 meV more in the first or 8 meV in the second, and that gain is counted. One that runs out of steps may have up to 50 meV left. The size correction (after Kumagai and Oba) uses a static permittivity of 28 to 36 by axis.", "Only its likeliest places were calculated, so a lower one may have been missed. Only the nearest neighbours are listed, so longer bonds may be left out.", "The remaining notes are on the crystal's structure and ground state.", "Without spin–orbit coupling, a narrow gap in r²SCAN+rVV10 of a compound of Sb, Te, Hg or Tl can be too wide as well as too narrow."], "structure": {"cell": {"a": 7.428, "c": 12.553}, "sites": [["Ba", "6h", 0.8277, 0.6554, 0.25], ["Sr", "6g", 0.5, 0, 0], ["Sb", "2a", 0, 0, 0], ["Sb", "2c", "1/3", "2/3", 0.25], ["N", "4f", "1/3", "2/3", 0.6147]], "relaxed_in": "r²SCAN+rVV10", "starting_structure": "a calculated one from the Materials Project"}, "values": {"host_band_gap_eV": 1.34, "stable_charges": [1, -1], "transition_levels": [{"charges": "+1/-1", "above_valence_band_eV": 1.2, "below_conduction_band_eV": 0.15}], "formation_energy_with_fermi_level_at_valence_band_top_eV": {"+1": -0.5, "-1": 1.9}, "formation_energy_with_fermi_level_in_mid_gap_eV": 0.17, "growth_for_these_energies": {"favours_the_defect": "most", "chemical_potentials_from_elements_at_0_K_eV": {"H": -0.71}, "in_equilibrium_with": ["H₂ gas at 1000 K and 1 bar"]}}, "ground_state": {"method": "r²SCAN+rVV10", "program": "our DFT code", "energy_above_hull_meV_per_atom": 12, "magnetic_order": "none"}, "notes_on_the_results": {"notes": ["Aligned by the mean electrostatic potential, HSE06's valence-band top lies 0.32 eV below r²SCAN+rVV10's, and its conduction-band bottom 0.14 eV above r²SCAN+rVV10's, whose gap is 0.88 eV with the supercell's settings. These values leave out spin–orbit coupling, which narrows the ground state's gap by 0.06 eV. Unless it is said below, a deep level stays put while those edges move, so its depth changes by that edge's shift.", "The formation energies and levels are from single points in our DFT code with r²SCAN+rVV10, at the same k-point, on the structures that VASP relaxed: the perfect cell's and the defect's at charges of +1, 0 and −1. The elements' energies are our DFT code's too, as the chemical potentials are. The structures, the spins and the orbitals that decide which states count are VASP's. So are r²SCAN's own gap and band edges above.", "The level (+1/−1) takes more than one electron at once (negative U), and there the charge 0 lies 0.14 eV higher by a hydrogen-like estimate.", "At a charge of +1, it has 1 N at 1.03 Å. At a charge of −1, it has 2 Sr at 2.43 Å and 2 Ba at 2.70 Å.", "H₂ is taken as no richer than at 1000 K and 1 bar, and all else is at 0 K. With the Fermi level less than 0.50 eV above the valence-band top its energy is below zero, so it would form until it had pushed the Fermi level back."]}, "run_times": {"this_property": ["Our DFT code, r²SCAN single point, 2 runs (20 atoms): 14 s (18 k-points) and 14 s (75 k-points) on 4 vCPUs (Intel Xeon 6975P-C).", "Our DFT code, r²SCAN single point with band energies, 2 runs (20 atoms, 75 k-points): 14 s (bands at 3 k-points) and 87 s (bands at 48 k-points) on 4 vCPUs (Intel Xeon).", "Our DFT code, HSE06 single point with band energies (20 atoms, 48 k-points, bands at 2 k-points): 4.2 min on 32 vCPUs (Intel Xeon).", "Our DFT code, r²SCAN single point with band energies (20 atoms, 48 k-points, bands at 4 k-points): 29 s on 4 vCPUs (Intel Xeon).", "Our DFT code, r²SCAN DFPT Γ-point phonons, permittivity and Born charges with their ground state (20 atoms, 75 k-points, further k-points of its own for the field's response): 6.2 min on 16 vCPUs (Intel Xeon).", "pydefect, finite-size charge corrections, 11 runs: 2 to 3 s each on 4 vCPUs, summing to 25 s.", "Our DFT code, r²SCAN+rVV10 single point, 4 runs (1 k-point): from 47 s (61 atoms, charged cell) to 86 s (61 atoms, spin-polarised) on 4 vCPUs (Intel Xeon), summing to 3.9 min.", "Our DFT code, r²SCAN+rVV10 single point with band energies (20 atoms, 48 k-points, bands at 4 k-points): 21 s on 4 vCPUs (Intel Xeon).", "Its runs, timed or not, include those on the perfect crystal, and any on an element, but not those behind its hull of competing phases."]}}